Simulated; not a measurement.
{"material": "amorphous B₀.₆Dy₀.₄O₀.₉₁N₀.₃₉ on 4H-SiC", "family": "amorphous insulators on GaN and silicon carbide", "design": {"channel": "4H-SiC", "host": "B", "guest": "Dy", "share": 0.4, "nitrogen": 0.3}, "what": "one periodic stack of amorphous B₀.₆Dy₀.₄O₀.₉₁N₀.₃₉ and 4H-SiC(0001), with two interfaces", "formula": "Dy20B30C120H24N22O54Si120", "method": "Quenched from the melt with the learned potential PET-MAD, and partly relaxed in r²SCAN (our DFT code) with the channel's inner planes held. The barriers use this stack's line-up, HSE06 edges for the channel, and dielectric-dependent PBE0 edges for the vibrating glass. The channel is two mirrored halves, whose backs are capped with hydrogen and face each other across a gap.", "check_against_measurements": {"summary": "Barriers for holes were compared with 18 photoemission values from three groups, mostly of simple oxides on GaN. A change of insulator within one group's values was 0.63 eV off, against 1.03 eV for predicting no change, but among the metal oxides alone it was hardly better than predicting no change. Barriers for electrons failed the same check (1.6 eV off, no better than no change), and oxynitrides, the interface's own dipole and the other properties are unchecked.", "properties": {"barrier for holes": {"bar": "missed, with an error in a change of 0.63 eV, where 0.5 was allowed and predicting no change gives 1.03", "least_change_taken_as_resolved": "0.65 eV"}}, "failed": {"barrier for electrons": "an error in a change of 1.63 eV, against a bar of 0.50 and 1.60 for predicting no change"}}, "known_limit": "Against 12 measured cases on GaN and SiC, ten of this method's conduction edges were within about 0.8 eV, as often high as low. MgO's was about 3 eV too low, and that of an oxide of Al and Ti 1.5 eV too high. So a change in the barrier for electrons between insulators was no better than predicting none. Where our DFT code holds a lanthanide's 4f shell in the core, it uses pslibrary's PAW files with an added f projector. That projector was set by agreement with VASP, so a repeat in VASP isn't wholly independent.", "caveats": ["The learned potential treated Dy as Y. DFT has Dy with its 4f shell in the core, so the edges leave out any 4f levels.", "By our own rule, a cell is partly crystallised if its cations' strongest Bragg peak is over half a perfect crystal's. Glassy ones have 0.15 to 0.4 of it, and some lie between.", "The hybrid's gaps of these glasses can miss those of real films by about 2 eV either way. Silica's is 9.9 eV against a measured 8.9 (Afanas'ev and Stesmans, 2000), and MgO's barriers on GaN are 2.3 eV for holes and 0.1 for electrons, against a measured 1.2 and 2.8 (Supardan and colleagues, 2019)."], "quench_ps": 14.1, "partly_crystallised": false, "strongest_bragg_peak_of_the_cations": 0.185, "barriers_ev": {"electrons": 0.706, "holes": 2.059}, "r2scan_gap_at_one_k_point_ev": 2.481, "largest_force_left_ev_angstrom": 0.138, "structure_from_learned_potential": {"lattice_angstrom": [[9.228, 5.328, 0.0], [-9.228, 5.328, 0.0], [0.0, 0.0, 45.941]], "sites_fractional": [["Si", 0.9944, 0.4938, 0.5959], ["Si", 0.1596, 0.8323, 0.5977], ["Si", 0.9973, 0.0049, 0.5966], ["Si", 0.1589, 0.3354, 0.5955], ["Si", 0.3359, 0.6764, 0.5978], ["Si", 0.3303, 0.162, 0.5976], ["Si", 0.4848, 0.4884, 0.5952], ["Si", 0.6643, 0.8325, 0.5968], ["Si", 0.5065, 0.0062, 0.5977], ["Si", 0.6699, 0.3347, 0.5966], ["Si", 0.834, 0.6694, 0.5957], ["Si", 0.8295, 0.1628, 0.5969], ["C", 0.1632, 0.6661, 0.5842], ["C", 0.3317, 0.9966, 0.5842], ["C", 0.1675, 0.1709, 0.5836], ["C", 0.3271, 0.5033, 0.5829], ["C", 0.5011, 0.8374, 0.5832], ["C", 0.498, 0.3285, 0.5834], ["C", 0.6598, 0.6607, 0.584], ["C", 0.8299, 0.9981, 0.5825], ["C", 0.6668, 0.1689, 0.5817], ["C", 0.8328, 0.5022, 0.5828], ["C", 0.9982, 0.8367, 0.5826], ["C", 0.9945, 0.3298, 0.5817], ["Si", 0.1663, 0.6668, 0.5424], ["Si", 0.3333, 0.9993, 0.5425], ["Si", 0.1669, 0.1675, 0.542], ["Si", 0.332, 0.5011, 0.5417], ["Si", 0.5003, 0.8346, 0.542], ["Si", 0.4998, 0.3318, 0.5419], ["Si", 0.6654, 0.6656, 0.542], ["Si", 0.8325, 0.9997, 0.5418], ["Si", 0.6665, 0.1668, 0.5415], ["Si", 0.8332, 0.5001, 0.5416], ["Si", 0.9999, 0.8341, 0.5417], ["Si", 0.9988, 0.3324, 0.5412], ["C", 0.1667, 0.5, 0.5281], ["C", 0.3333, 0.8333, 0.5281], ["C", 0.1667, 1.0, 0.5281], ["C", 0.3333, 0.3333, 0.5281], ["C", 0.5, 0.6667, 0.5281], ["C", 0.5, 0.1667, 0.5281], ["C", 0.6667, 0.5, 0.5281], ["C", 0.8333, 0.8333, 0.5281], ["C", 0.6667, 1.0, 0.5281], ["C", 0.8333, 0.3333, 0.5281], ["C", 0.0, 0.6667, 0.5281], ["C", 0.0, 0.1667, 0.5281], ["Si", 0.1667, 0.5, 0.4869], ["Si", 0.3333, 0.8333, 0.4869], ["Si", 0.1667, 1.0, 0.4869], ["Si", 0.3333, 0.3333, 0.4869], ["Si", 0.5, 0.6667, 0.4869], ["Si", 0.5, 0.1667, 0.4869], ["Si", 0.6667, 0.5, 0.4869], ["Si", 0.8333, 0.8333, 0.4869], ["Si", 0.6667, 1.0, 0.4869], ["Si", 0.8333, 0.3333, 0.4869], ["Si", 0.0, 0.6667, 0.4869], ["Si", 0.0, 0.1667, 0.4869], ["C", 0.1667, 0.6667, 0.4732], ["C", 0.3333, 0.0, 0.4732], ["C", 0.1667, 0.1667, 0.4732], ["C", 0.3333, 0.5, 0.4732], ["C", 0.5, 0.8333, 0.4732], ["C", 0.5, 0.3333, 0.4732], ["C", 0.6667, 0.6667, 0.4732], ["C", 0.8333, 0.0, 0.4732], ["C", 0.6667, 0.1667, 0.4732], ["C", 0.8333, 0.5, 0.4732], ["C", 0.0, 0.8333, 0.4732], ["C", 0.0, 0.3333, 0.4732], ["Si", 0.1667, 0.6667, 0.4321], ["Si", 0.3333, 0.0, 0.4321], ["Si", 0.1667, 0.1667, 0.4321], ["Si", 0.3333, 0.5, 0.4321], ["Si", 0.5, 0.8333, 0.4321], ["Si", 0.5, 0.3333, 0.4321], ["Si", 0.6667, 0.6667, 0.4321], ["Si", 0.8333, 0.0, 0.4321], ["Si", 0.6667, 0.1667, 0.4321], ["Si", 0.8333, 0.5, 0.4321], ["Si", 0.0, 0.8333, 0.4321], ["Si", 0.0, 0.3333, 0.4321], ["C", 1.0, 0.5, 0.4185], ["C", 0.1667, 0.8333, 0.4185], ["C", 0.0, 0.0, 0.4185], ["C", 0.1667, 0.3333, 0.4185], ["C", 0.3333, 0.6667, 0.4185], ["C", 0.3333, 0.1667, 0.4185], ["C", 0.5, 0.5, 0.4185], ["C", 0.6667, 0.8333, 0.4185], ["C", 0.5, 1.0, 0.4185], ["C", 0.6667, 0.3333, 0.4185], ["C", 0.8333, 0.6667, 0.4185], ["C", 0.8333, 0.1667, 0.4185], ["Si", 1.0, 0.5, 0.3773], ["Si", 0.1667, 0.8333, 0.3773], ["Si", 0.0, 0.0, 0.3773], ["Si", 0.1667, 0.3333, 0.3773], ["Si", 0.3333, 0.6667, 0.3773], ["Si", 0.3333, 0.1667, 0.3773], ["Si", 0.5, 0.5, 0.3773], ["Si", 0.6667, 0.8333, 0.3773], ["Si", 0.5, 1.0, 0.3773], ["Si", 0.6667, 0.3333, 0.3773], ["Si", 0.8333, 0.6667, 0.3773], ["Si", 0.8333, 0.1667, 0.3773], ["C", 0.1667, 0.6667, 0.3636], ["C", 0.3333, 0.0, 0.3636], ["C", 0.1667, 0.1667, 0.3636], ["C", 0.3333, 0.5, 0.3636], ["C", 0.5, 0.8333, 0.3636], ["C", 0.5, 0.3333, 0.3636], ["C", 0.6667, 0.6667, 0.3636], ["C", 0.8333, 0.0, 0.3636], ["C", 0.6667, 0.1667, 0.3636], ["C", 0.8333, 0.5, 0.3636], ["C", 0.0, 0.8333, 0.3636], ["C", 0.0, 0.3333, 0.3636], ["H", 0.1667, 0.6667, 0.3403], ["H", 0.3333, 0.0, 0.3403], ["H", 0.1667, 0.1667, 0.3403], ["H", 0.3333, 0.5, 0.3403], ["H", 0.5, 0.8333, 0.3403], ["H", 0.5, 0.3333, 0.3403], ["H", 0.6667, 0.6667, 0.3403], ["H", 0.8333, 0.0, 0.3403], ["H", 0.6667, 0.1667, 0.3403], ["H", 0.8333, 0.5, 0.3403], ["H", 0.0, 0.8333, 0.3403], ["H", 0.0, 0.3333, 0.3403], ["Si", 0.0057, 0.5032, 0.0023], ["Si", 0.1636, 0.8261, 0.9985], ["Si", 0.0082, 0.0021, 0.9982], ["Si", 0.1659, 0.334, 0.0019], ["Si", 0.3377, 0.6658, 0.0006], ["Si", 0.3313, 0.166, 0.0003], ["Si", 0.4967, 0.5016, 0.0003], ["Si", 0.67, 0.8365, 0.0001], ["Si", 0.5024, 0.0019, 0.9986], ["Si", 0.6711, 0.3437, 0.9993], ["Si", 0.8352, 0.6689, 0.0032], ["Si", 0.8348, 0.1701, 0.9988], ["C", 0.1724, 0.6678, 0.0144], ["C", 0.3322, 0.9977, 0.012], ["C", 0.1675, 0.1679, 0.0145], ["C", 0.3331, 0.4997, 0.0149], ["C", 0.5027, 0.8358, 0.0133], ["C", 0.4998, 0.3349, 0.0128], ["C", 0.6656, 0.6672, 0.014], ["C", 0.8384, 0.0029, 0.0121], ["C", 0.6671, 0.1712, 0.0124], ["C", 0.8379, 0.5032, 0.015], ["C", 0.0022, 0.8349, 0.0139], ["C", 0.9998, 0.3339, 0.0143], ["Si", 0.168, 0.6672, 0.0551], ["Si", 0.333, 0.9993, 0.054], ["Si", 0.1664, 0.1665, 0.055], ["Si", 0.3333, 0.4999, 0.0554], ["Si", 0.5005, 0.8342, 0.0546], ["Si", 0.4998, 0.3335, 0.0544], ["Si", 0.6661, 0.6669, 0.0551], ["Si", 0.8346, 0.0007, 0.054], ["Si", 0.6665, 0.1674, 0.0541], ["Si", 0.8341, 0.5001, 0.0555], ["Si", 0.0009, 0.8343, 0.0548], ["Si", 0.9996, 0.333, 0.0552], ["C", 0.1667, 0.5, 0.0684], ["C", 0.3333, 0.8333, 0.0684], ["C", 0.1667, 1.0, 0.0684], ["C", 0.3333, 0.3333, 0.0684], ["C", 0.5, 0.6667, 0.0684], ["C", 0.5, 0.1667, 0.0684], ["C", 0.6667, 0.5, 0.0684], ["C", 0.8333, 0.8333, 0.0684], ["C", 0.6667, 1.0, 0.0684], ["C", 0.8333, 0.3333, 0.0684], ["C", 0.0, 0.6667, 0.0684], ["C", 0.0, 0.1667, 0.0684], ["Si", 0.1667, 0.5, 0.1096], ["Si", 0.3333, 0.8333, 0.1096], ["Si", 0.1667, 1.0, 0.1096], ["Si", 0.3333, 0.3333, 0.1096], ["Si", 0.5, 0.6667, 0.1096], ["Si", 0.5, 0.1667, 0.1096], ["Si", 0.6667, 0.5, 0.1096], ["Si", 0.8333, 0.8333, 0.1096], ["Si", 0.6667, 1.0, 0.1096], ["Si", 0.8333, 0.3333, 0.1096], ["Si", 0.0, 0.6667, 0.1096], ["Si", 0.0, 0.1667, 0.1096], ["C", 0.1667, 0.6667, 0.1233], ["C", 0.3333, 0.0, 0.1233], ["C", 0.1667, 0.1667, 0.1233], ["C", 0.3333, 0.5, 0.1233], ["C", 0.5, 0.8333, 0.1233], ["C", 0.5, 0.3333, 0.1233], ["C", 0.6667, 0.6667, 0.1233], ["C", 0.8333, 0.0, 0.1233], ["C", 0.6667, 0.1667, 0.1233], ["C", 0.8333, 0.5, 0.1233], ["C", 0.0, 0.8333, 0.1233], ["C", 0.0, 0.3333, 0.1233], ["Si", 0.1667, 0.6667, 0.1644], ["Si", 0.3333, 0.0, 0.1644], ["Si", 0.1667, 0.1667, 0.1644], ["Si", 0.3333, 0.5, 0.1644], ["Si", 0.5, 0.8333, 0.1644], ["Si", 0.5, 0.3333, 0.1644], ["Si", 0.6667, 0.6667, 0.1644], ["Si", 0.8333, 0.0, 0.1644], ["Si", 0.6667, 0.1667, 0.1644], ["Si", 0.8333, 0.5, 0.1644], ["Si", 0.0, 0.8333, 0.1644], ["Si", 0.0, 0.3333, 0.1644], ["C", 1.0, 0.5, 0.178], ["C", 0.1667, 0.8333, 0.178], ["C", 0.0, 0.0, 0.178], ["C", 0.1667, 0.3333, 0.178], ["C", 0.3333, 0.6667, 0.178], ["C", 0.3333, 0.1667, 0.178], ["C", 0.5, 0.5, 0.178], ["C", 0.6667, 0.8333, 0.178], ["C", 0.5, 1.0, 0.178], ["C", 0.6667, 0.3333, 0.178], ["C", 0.8333, 0.6667, 0.178], ["C", 0.8333, 0.1667, 0.178], ["Si", 1.0, 0.5, 0.2192], ["Si", 0.1667, 0.8333, 0.2192], ["Si", 0.0, 0.0, 0.2192], ["Si", 0.1667, 0.3333, 0.2192], ["Si", 0.3333, 0.6667, 0.2192], ["Si", 0.3333, 0.1667, 0.2192], ["Si", 0.5, 0.5, 0.2192], ["Si", 0.6667, 0.8333, 0.2192], ["Si", 0.5, 1.0, 0.2192], ["Si", 0.6667, 0.3333, 0.2192], ["Si", 0.8333, 0.6667, 0.2192], ["Si", 0.8333, 0.1667, 0.2192], ["C", 0.1667, 0.6667, 0.233], ["C", 0.3333, 0.0, 0.233], ["C", 0.1667, 0.1667, 0.233], ["C", 0.3333, 0.5, 0.233], ["C", 0.5, 0.8333, 0.233], ["C", 0.5, 0.3333, 0.233], ["C", 0.6667, 0.6667, 0.233], ["C", 0.8333, 0.0, 0.233], ["C", 0.6667, 0.1667, 0.233], ["C", 0.8333, 0.5, 0.233], ["C", 0.0, 0.8333, 0.233], ["C", 0.0, 0.3333, 0.233], ["H", 0.1667, 0.6667, 0.2562], ["H", 0.3333, 0.0, 0.2562], ["H", 0.1667, 0.1667, 0.2562], ["H", 0.3333, 0.5, 0.2562], ["H", 0.5, 0.8333, 0.2562], ["H", 0.5, 0.3333, 0.2562], ["H", 0.6667, 0.6667, 0.2562], ["H", 0.8333, 0.0, 0.2562], ["H", 0.6667, 0.1667, 0.2562], ["H", 0.8333, 0.5, 0.2562], ["H", 0.0, 0.8333, 0.2562], ["H", 0.0, 0.3333, 0.2562], ["N", 0.5824, 0.5752, 0.8659], ["B", 0.6157, 0.7041, 0.8564], ["Dy", 0.6378, 0.6161, 0.6532], ["O", 0.391, 0.1475, 0.6913], ["B", 0.0774, 0.1421, 0.8445], ["O", 0.4505, 0.7753, 0.7911], ["N", 0.258, 0.5653, 0.8035], ["Dy", 0.5916, 0.6614, 0.7225], ["O", 0.3419, 0.6366, 0.729], ["N", 0.9817, 0.4653, 0.6336], ["N", 0.0596, 0.6268, 0.9195], ["O", 0.9756, 0.3613, 0.7197], ["O", 0.0546, 0.6194, 0.7497], ["B", 0.4022, 0.6188, 0.79], ["B", 0.8718, 0.3482, 0.8697], ["Dy", 0.6253, 0.3262, 0.703], ["B", 0.0868, 0.4306, 0.6459], ["O", 0.8535, 0.3759, 0.8418], ["B", 0.088, 0.6485, 0.9504], ["Dy", 0.0534, 0.6128, 0.7], ["N", 0.093, 0.8445, 0.7716], ["B", 0.0299, 0.9503, 0.878], ["O", 0.3104, 0.4698, 0.9272], ["O", 0.3481, 0.6514, 0.965], ["O", 0.3557, 0.9709, 0.7731], ["O", 0.9416, 0.337, 0.7888], ["O", 0.0178, 0.5132, 0.9659], ["B", 0.568, 0.0248, 0.9357], ["O", 0.6916, 0.813, 0.7566], ["N", 0.103, 0.2533, 0.7755], ["B", 0.5456, 0.4346, 0.8545], ["B", 0.6112, 0.1553, 0.8908], ["B", 0.1409, 0.1695, 0.7566], ["O", 0.7541, 0.558, 0.9222], ["O", 0.6618, 0.8202, 0.6323], ["O", 0.8371, 0.1877, 0.9639], ["N", 0.5403, 0.0442, 0.6356], ["N", 0.8473, 0.6204, 0.7748], ["N", 0.3485, 0.7054, 0.6351], ["B", 0.2205, 0.8683, 0.7847], ["B", 0.4416, 0.085, 0.7937], ["B", 0.6835, 0.1779, 0.6359], ["N", 0.7694, 0.236, 0.8881], ["O", 0.0907, 0.8346, 0.6962], ["O", 0.4809, 0.513, 0.9645], ["B", 0.752, 0.5256, 0.7515], ["Dy", 0.3234, 0.1067, 0.8607], ["B", 0.951, 0.2145, 0.7811], ["Dy", 0.6126, 0.9685, 0.7603], ["N", 0.0366, 0.0466, 0.7393], ["O", 0.7498, 0.7942, 0.6848], ["N", 0.8061, 0.156, 0.6338], ["Dy", 0.3535, 0.3174, 0.7989], ["N", 0.6262, 0.9463, 0.9212], ["O", 0.524, 0.6846, 0.9273], ["O", 0.7525, 0.2073, 0.6927], ["Dy", 0.5244, 0.4731, 0.9132], ["Dy", 0.894, 0.8873, 0.7745], ["O", 0.1594, 0.3368, 0.9663], ["O", 0.1465, 0.838, 0.6335], ["B", 0.9962, 0.6905, 0.7656], ["O", 0.5085, 0.9999, 0.9631], ["O", 0.14, 0.9454, 0.892], ["O", 0.4847, 0.327, 0.8756], ["O", 0.5731, 0.1441, 0.921], ["Dy", 0.8283, 0.3327, 0.9351], ["O", 0.7527, 0.5798, 0.7245], ["B", 0.2704, 0.6143, 0.6553], ["Dy", 0.3094, 0.2897, 0.6658], ["Dy", 0.9734, 0.8641, 0.662], ["B", 0.0164, 0.0938, 0.7111], ["O", 0.671, 0.8379, 0.9647], ["N", 0.0419, 0.0093, 0.9613], ["O", 0.0633, 0.0017, 0.849], ["N", 0.6547, 0.3733, 0.7558], ["O", 0.5687, 0.1326, 0.7359], ["O", 0.8393, 0.6741, 0.6316], ["B", 0.878, 0.2372, 0.7057], ["Dy", 0.1401, 0.4704, 0.7552], ["O", 0.284, 0.2018, 0.756], ["Dy", 0.3385, 0.9639, 0.6604], ["O", 0.196, 0.2137, 0.9271], ["O", 0.1422, 0.3496, 0.6322], ["O", 0.4507, 0.4593, 0.6304], ["O", 0.3241, 0.1509, 0.6334], ["B", 0.0558, 0.5411, 0.8987], ["N", 0.689, 0.3896, 0.9629], ["N", 0.5927, 0.1624, 0.7887], ["O", 0.843, 0.4885, 0.6748], ["O", 0.3119, 0.1673, 0.9646], ["O", 0.2299, 0.7851, 0.8076], ["O", 0.8261, 0.663, 0.9669], ["O", 0.4542, 0.5432, 0.7777], ["O", 0.8979, 0.1135, 0.7046], ["B", 0.6095, 0.8267, 0.9379], ["O", 0.1105, 0.1125, 0.6893], ["O", 0.8372, 0.077, 0.7797], ["O", 0.9512, 0.1481, 0.8476], ["N", 0.6998, 0.3279, 0.635], ["O", 0.9952, 0.0179, 0.6315], ["O", 0.3615, 0.1098, 0.8135], ["O", 0.5122, 0.0818, 0.8704], ["B", 0.41, 0.5869, 0.9481], ["Dy", 0.0804, 0.3824, 0.8327], ["Dy", 0.2335, 0.0052, 0.7271], ["B", 0.3943, 0.7646, 0.7132], ["B", 0.7503, 0.5315, 0.9516], ["Dy", 0.9888, 0.8175, 0.9306], ["O", 0.6462, 0.8298, 0.8488], ["B", 0.3069, 0.7177, 0.8029], ["Dy", 0.7522, 0.3982, 0.8031], ["O", 0.9034, 0.9149, 0.8916], ["O", 0.5086, 0.4618, 0.6892], ["Dy", 0.7088, 0.9806, 0.6683], ["O", 0.3052, 0.8042, 0.6999], ["O", 0.5662, 0.4074, 0.8264], ["O", 0.5442, 0.8541, 0.7117], ["B", 0.217, 0.3393, 0.9399], ["B", 0.8439, 0.4325, 0.6481], ["N", 0.0269, 0.4383, 0.8792], ["B", 0.604, 0.2233, 0.7591], ["B", 0.1779, 0.1214, 0.9516], ["N", 0.2148, 0.2625, 0.8386], ["N", 0.1691, 0.5077, 0.6723], ["Dy", 0.7652, 0.0112, 0.8797], ["N", 0.1399, 0.787, 0.9623]]}, "structure_after_r2scan": {"lattice_angstrom": [[9.228, 5.328, 0.0], [-9.228, 5.328, 0.0], [0.0, 0.0, 45.941]], "sites_fractional": [["Si", 0.9954, 0.4926, 0.5957], ["Si", 0.1596, 0.831, 0.5973], ["Si", 0.9951, 0.0018, 0.5965], ["Si", 0.1595, 0.3342, 0.5955], ["Si", 0.3357, 0.6749, 0.5975], ["Si", 0.3293, 0.1606, 0.5976], ["Si", 0.4844, 0.4871, 0.5955], ["Si", 0.6638, 0.8307, 0.5966], ["Si", 0.5063, 0.0048, 0.5974], ["Si", 0.6697, 0.3336, 0.5967], ["Si", 0.8344, 0.6673, 0.5958], ["Si", 0.8302, 0.1614, 0.5967], ["C", 0.1632, 0.6651, 0.584], ["C", 0.3315, 0.9958, 0.5841], ["C", 0.1662, 0.1686, 0.5838], ["C", 0.3274, 0.5019, 0.5829], ["C", 0.501, 0.836, 0.583], ["C", 0.4976, 0.3274, 0.5835], ["C", 0.6601, 0.6593, 0.5841], ["C", 0.8291, 0.9964, 0.5822], ["C", 0.667, 0.1682, 0.5816], ["C", 0.8331, 0.5007, 0.5828], ["C", 0.9977, 0.835, 0.5826], ["C", 0.9951, 0.3286, 0.5816], ["Si", 0.1662, 0.6665, 0.5423], ["Si", 0.3334, 0.9991, 0.5424], ["Si", 0.1667, 0.1672, 0.5421], ["Si", 0.332, 0.5008, 0.5417], ["Si", 0.5004, 0.8344, 0.5419], ["Si", 0.4998, 0.3316, 0.542], ["Si", 0.6653, 0.6652, 0.5421], ["Si", 0.8323, 0.9995, 0.5416], ["Si", 0.6666, 0.1667, 0.5414], ["Si", 0.8332, 0.4998, 0.5416], ["Si", 0.9997, 0.8337, 0.5417], ["Si", 0.9988, 0.332, 0.5412], ["C", 0.1667, 0.5, 0.5281], ["C", 0.3333, 0.8333, 0.5281], ["C", 0.1667, 1.0, 0.5281], ["C", 0.3333, 0.3333, 0.5281], ["C", 0.5, 0.6667, 0.5281], ["C", 0.5, 0.1667, 0.5281], ["C", 0.6667, 0.5, 0.5281], ["C", 0.8333, 0.8333, 0.5281], ["C", 0.6667, 1.0, 0.5281], ["C", 0.8333, 0.3333, 0.5281], ["C", 0.0, 0.6667, 0.5281], ["C", 0.0, 0.1667, 0.5281], ["Si", 0.1667, 0.5, 0.4869], ["Si", 0.3333, 0.8333, 0.4869], ["Si", 0.1667, 1.0, 0.4869], ["Si", 0.3333, 0.3333, 0.4869], ["Si", 0.5, 0.6667, 0.4869], ["Si", 0.5, 0.1667, 0.4869], ["Si", 0.6667, 0.5, 0.4869], ["Si", 0.8333, 0.8333, 0.4869], ["Si", 0.6667, 1.0, 0.4869], ["Si", 0.8333, 0.3333, 0.4869], ["Si", 0.0, 0.6667, 0.4869], ["Si", 0.0, 0.1667, 0.4869], ["C", 0.1667, 0.6667, 0.4732], ["C", 0.3333, 0.0, 0.4732], ["C", 0.1667, 0.1667, 0.4732], ["C", 0.3333, 0.5, 0.4732], ["C", 0.5, 0.8333, 0.4732], ["C", 0.5, 0.3333, 0.4732], ["C", 0.6667, 0.6667, 0.4732], ["C", 0.8333, 0.0, 0.4732], ["C", 0.6667, 0.1667, 0.4732], ["C", 0.8333, 0.5, 0.4732], ["C", 0.0, 0.8333, 0.4732], ["C", 0.0, 0.3333, 0.4732], ["Si", 0.1667, 0.6667, 0.4321], ["Si", 0.3333, 0.0, 0.4321], ["Si", 0.1667, 0.1667, 0.4321], ["Si", 0.3333, 0.5, 0.4321], ["Si", 0.5, 0.8333, 0.4321], ["Si", 0.5, 0.3333, 0.4321], ["Si", 0.6667, 0.6667, 0.4321], ["Si", 0.8333, 0.0, 0.4321], ["Si", 0.6667, 0.1667, 0.4321], ["Si", 0.8333, 0.5, 0.4321], ["Si", 0.0, 0.8333, 0.4321], ["Si", 0.0, 0.3333, 0.4321], ["C", 1.0, 0.5, 0.4185], ["C", 0.1667, 0.8333, 0.4185], ["C", 0.0, 0.0, 0.4185], ["C", 0.1667, 0.3333, 0.4185], ["C", 0.3333, 0.6667, 0.4185], ["C", 0.3333, 0.1667, 0.4185], ["C", 0.5, 0.5, 0.4185], ["C", 0.6667, 0.8333, 0.4185], ["C", 0.5, 1.0, 0.4185], ["C", 0.6667, 0.3333, 0.4185], ["C", 0.8333, 0.6667, 0.4185], ["C", 0.8333, 0.1667, 0.4185], ["Si", 1.0, 0.5, 0.3773], ["Si", 0.1667, 0.8333, 0.3773], ["Si", 0.0, 0.0, 0.3773], ["Si", 0.1667, 0.3333, 0.3773], ["Si", 0.3333, 0.6667, 0.3773], ["Si", 0.3333, 0.1667, 0.3773], ["Si", 0.5, 0.5, 0.3773], ["Si", 0.6667, 0.8333, 0.3773], ["Si", 0.5, 1.0, 0.3773], ["Si", 0.6667, 0.3333, 0.3773], ["Si", 0.8333, 0.6667, 0.3773], ["Si", 0.8333, 0.1667, 0.3773], ["C", 0.1667, 0.6667, 0.3636], ["C", 0.3333, 0.0, 0.3636], ["C", 0.1667, 0.1667, 0.3636], ["C", 0.3333, 0.5, 0.3636], ["C", 0.5, 0.8333, 0.3636], ["C", 0.5, 0.3333, 0.3636], ["C", 0.6667, 0.6667, 0.3636], ["C", 0.8333, 0.0, 0.3636], ["C", 0.6667, 0.1667, 0.3636], ["C", 0.8333, 0.5, 0.3636], ["C", 0.0, 0.8333, 0.3636], ["C", 0.0, 0.3333, 0.3636], ["H", 0.1667, 0.6667, 0.3403], ["H", 0.3333, 0.0, 0.3403], ["H", 0.1667, 0.1667, 0.3403], ["H", 0.3333, 0.5, 0.3403], ["H", 0.5, 0.8333, 0.3403], ["H", 0.5, 0.3333, 0.3403], ["H", 0.6667, 0.6667, 0.3403], ["H", 0.8333, 0.0, 0.3403], ["H", 0.6667, 0.1667, 0.3403], ["H", 0.8333, 0.5, 0.3403], ["H", 0.0, 0.8333, 0.3403], ["H", 0.0, 0.3333, 0.3403], ["Si", 0.006, 0.5028, 0.0025], ["Si", 0.1644, 0.8256, 0.9984], ["Si", 0.0083, 0.001, 0.9979], ["Si", 0.1663, 0.3338, 0.0017], ["Si", 0.3383, 0.6656, 0.0004], ["Si", 0.3318, 0.166, 0.0001], ["Si", 0.4973, 0.5016, 0.0003], ["Si", 0.6702, 0.8364, 1.0], ["Si", 0.5037, 0.0022, 0.9981], ["Si", 0.6708, 0.3436, 0.999], ["Si", 0.8353, 0.6687, 0.0032], ["Si", 0.8351, 0.1704, 0.9988], ["C", 0.1731, 0.6673, 0.0144], ["C", 0.3335, 0.998, 0.0115], ["C", 0.168, 0.1678, 0.0142], ["C", 0.3334, 0.4994, 0.0147], ["C", 0.503, 0.836, 0.013], ["C", 0.4999, 0.3347, 0.0126], ["C", 0.6661, 0.6673, 0.0139], ["C", 0.8385, 0.0028, 0.0119], ["C", 0.6673, 0.171, 0.0122], ["C", 0.8381, 0.5029, 0.0149], ["C", 0.0027, 0.8344, 0.0138], ["C", 0.0006, 0.3337, 0.0143], ["Si", 0.1682, 0.6671, 0.055], ["Si", 0.3332, 0.9991, 0.0538], ["Si", 0.1664, 0.1664, 0.0549], ["Si", 0.3332, 0.4997, 0.0553], ["Si", 0.5004, 0.8341, 0.0544], ["Si", 0.4997, 0.3333, 0.0544], ["Si", 0.666, 0.6668, 0.055], ["Si", 0.8348, 0.0007, 0.0539], ["Si", 0.6664, 0.1674, 0.054], ["Si", 0.8341, 0.5, 0.0554], ["Si", 0.0009, 0.8341, 0.0547], ["Si", 0.9998, 0.333, 0.0551], ["C", 0.1667, 0.5, 0.0684], ["C", 0.3333, 0.8333, 0.0684], ["C", 0.1667, 1.0, 0.0684], ["C", 0.3333, 0.3333, 0.0684], ["C", 0.5, 0.6667, 0.0684], ["C", 0.5, 0.1667, 0.0684], ["C", 0.6667, 0.5, 0.0684], ["C", 0.8333, 0.8333, 0.0684], ["C", 0.6667, 1.0, 0.0684], ["C", 0.8333, 0.3333, 0.0684], ["C", 0.0, 0.6667, 0.0684], ["C", 0.0, 0.1667, 0.0684], ["Si", 0.1667, 0.5, 0.1096], ["Si", 0.3333, 0.8333, 0.1096], ["Si", 0.1667, 1.0, 0.1096], ["Si", 0.3333, 0.3333, 0.1096], ["Si", 0.5, 0.6667, 0.1096], ["Si", 0.5, 0.1667, 0.1096], ["Si", 0.6667, 0.5, 0.1096], ["Si", 0.8333, 0.8333, 0.1096], ["Si", 0.6667, 1.0, 0.1096], ["Si", 0.8333, 0.3333, 0.1096], ["Si", 0.0, 0.6667, 0.1096], ["Si", 0.0, 0.1667, 0.1096], ["C", 0.1667, 0.6667, 0.1233], ["C", 0.3333, 0.0, 0.1233], ["C", 0.1667, 0.1667, 0.1233], ["C", 0.3333, 0.5, 0.1233], ["C", 0.5, 0.8333, 0.1233], ["C", 0.5, 0.3333, 0.1233], ["C", 0.6667, 0.6667, 0.1233], ["C", 0.8333, 0.0, 0.1233], ["C", 0.6667, 0.1667, 0.1233], ["C", 0.8333, 0.5, 0.1233], ["C", 0.0, 0.8333, 0.1233], ["C", 0.0, 0.3333, 0.1233], ["Si", 0.1667, 0.6667, 0.1644], ["Si", 0.3333, 0.0, 0.1644], ["Si", 0.1667, 0.1667, 0.1644], ["Si", 0.3333, 0.5, 0.1644], ["Si", 0.5, 0.8333, 0.1644], ["Si", 0.5, 0.3333, 0.1644], ["Si", 0.6667, 0.6667, 0.1644], ["Si", 0.8333, 0.0, 0.1644], ["Si", 0.6667, 0.1667, 0.1644], ["Si", 0.8333, 0.5, 0.1644], ["Si", 0.0, 0.8333, 0.1644], ["Si", 0.0, 0.3333, 0.1644], ["C", 1.0, 0.5, 0.178], ["C", 0.1667, 0.8333, 0.178], ["C", 0.0, 0.0, 0.178], ["C", 0.1667, 0.3333, 0.178], ["C", 0.3333, 0.6667, 0.178], ["C", 0.3333, 0.1667, 0.178], ["C", 0.5, 0.5, 0.178], ["C", 0.6667, 0.8333, 0.178], ["C", 0.5, 1.0, 0.178], ["C", 0.6667, 0.3333, 0.178], ["C", 0.8333, 0.6667, 0.178], ["C", 0.8333, 0.1667, 0.178], ["Si", 1.0, 0.5, 0.2192], ["Si", 0.1667, 0.8333, 0.2192], ["Si", 0.0, 0.0, 0.2192], ["Si", 0.1667, 0.3333, 0.2192], ["Si", 0.3333, 0.6667, 0.2192], ["Si", 0.3333, 0.1667, 0.2192], ["Si", 0.5, 0.5, 0.2192], ["Si", 0.6667, 0.8333, 0.2192], ["Si", 0.5, 1.0, 0.2192], ["Si", 0.6667, 0.3333, 0.2192], ["Si", 0.8333, 0.6667, 0.2192], ["Si", 0.8333, 0.1667, 0.2192], ["C", 0.1667, 0.6667, 0.233], ["C", 0.3333, 0.0, 0.233], ["C", 0.1667, 0.1667, 0.233], ["C", 0.3333, 0.5, 0.233], ["C", 0.5, 0.8333, 0.233], ["C", 0.5, 0.3333, 0.233], ["C", 0.6667, 0.6667, 0.233], ["C", 0.8333, 0.0, 0.233], ["C", 0.6667, 0.1667, 0.233], ["C", 0.8333, 0.5, 0.233], ["C", 0.0, 0.8333, 0.233], ["C", 0.0, 0.3333, 0.233], ["H", 0.1667, 0.6667, 0.2562], ["H", 0.3333, 0.0, 0.2562], ["H", 0.1667, 0.1667, 0.2562], ["H", 0.3333, 0.5, 0.2562], ["H", 0.5, 0.8333, 0.2562], ["H", 0.5, 0.3333, 0.2562], ["H", 0.6667, 0.6667, 0.2562], ["H", 0.8333, 0.0, 0.2562], ["H", 0.6667, 0.1667, 0.2562], ["H", 0.8333, 0.5, 0.2562], ["H", 0.0, 0.8333, 0.2562], ["H", 0.0, 0.3333, 0.2562], ["N", 0.5794, 0.5689, 0.8662], ["B", 0.6162, 0.7001, 0.8574], ["Dy", 0.6397, 0.6161, 0.6529], ["O", 0.3923, 0.1448, 0.6912], ["B", 0.0944, 0.1429, 0.845], ["O", 0.4708, 0.7626, 0.7867], ["N", 0.2919, 0.5486, 0.8015], ["Dy", 0.601, 0.6529, 0.7228], ["O", 0.3495, 0.6282, 0.7278], ["N", 0.9838, 0.4646, 0.6334], ["N", 0.0616, 0.6231, 0.9195], ["O", 0.9849, 0.3518, 0.7192], ["O", 0.0641, 0.6078, 0.7493], ["B", 0.4293, 0.6073, 0.7854], ["B", 0.8893, 0.3484, 0.869], ["Dy", 0.6319, 0.3228, 0.7026], ["B", 0.0894, 0.4306, 0.6458], ["O", 0.8711, 0.3698, 0.8405], ["B", 0.0913, 0.6461, 0.9505], ["Dy", 0.0582, 0.6113, 0.7003], ["N", 0.111, 0.8309, 0.773], ["B", 0.0438, 0.9494, 0.8786], ["O", 0.3119, 0.469, 0.927], ["O", 0.3499, 0.6517, 0.9647], ["O", 0.3727, 0.9564, 0.7757], ["O", 0.9661, 0.3304, 0.7887], ["O", 0.0184, 0.5112, 0.966], ["B", 0.5762, 0.0278, 0.9354], ["O", 0.7169, 0.8144, 0.7551], ["N", 0.1238, 0.2436, 0.7736], ["B", 0.5537, 0.4321, 0.8548], ["B", 0.6273, 0.1576, 0.8902], ["B", 0.1637, 0.1584, 0.7554], ["O", 0.7566, 0.5608, 0.922], ["O", 0.66, 0.8172, 0.6323], ["O", 0.8375, 0.1898, 0.9639], ["N", 0.5403, 0.0441, 0.6351], ["N", 0.8596, 0.6125, 0.7743], ["N", 0.3484, 0.7047, 0.6348], ["B", 0.2369, 0.8499, 0.7858], ["B", 0.455, 0.0755, 0.795], ["B", 0.6836, 0.1764, 0.6359], ["N", 0.7855, 0.2404, 0.888], ["O", 0.1054, 0.8359, 0.6956], ["O", 0.4816, 0.5118, 0.9642], ["B", 0.7654, 0.5175, 0.751], ["Dy", 0.3395, 0.103, 0.8617], ["B", 0.9751, 0.2078, 0.7809], ["Dy", 0.6354, 0.9654, 0.759], ["N", 0.0647, 0.0402, 0.7366], ["O", 0.7579, 0.7911, 0.6846], ["N", 0.8056, 0.1538, 0.6335], ["Dy", 0.3676, 0.3137, 0.7987], ["N", 0.6325, 0.9473, 0.9211], ["O", 0.5261, 0.6839, 0.9268], ["O", 0.7574, 0.1986, 0.6935], ["Dy", 0.5248, 0.468, 0.9138], ["Dy", 0.9185, 0.8877, 0.7728], ["O", 0.159, 0.3348, 0.966], ["O", 0.148, 0.8378, 0.6331], ["B", 0.0091, 0.6795, 0.7665], ["O", 0.5116, 0.002, 0.9624], ["O", 0.1512, 0.942, 0.893], ["O", 0.4973, 0.3243, 0.876], ["O", 0.5841, 0.1475, 0.92], ["Dy", 0.8332, 0.3368, 0.9353], ["O", 0.7602, 0.5727, 0.7244], ["B", 0.2732, 0.6137, 0.6553], ["Dy", 0.3117, 0.2874, 0.6659], ["Dy", 0.9792, 0.8617, 0.6621], ["B", 0.021, 0.0859, 0.7107], ["O", 0.6714, 0.8356, 0.9645], ["N", 0.0432, 0.0065, 0.961], ["O", 0.0808, 0.0033, 0.8499], ["N", 0.6768, 0.3639, 0.7538], ["O", 0.5598, 0.117, 0.7358], ["O", 0.8402, 0.6691, 0.6318], ["B", 0.8807, 0.2255, 0.7072], ["Dy", 0.1499, 0.4584, 0.7532], ["O", 0.3046, 0.185, 0.7573], ["Dy", 0.3401, 0.9632, 0.66], ["O", 0.1965, 0.213, 0.9268], ["O", 0.1444, 0.3496, 0.632], ["O", 0.4508, 0.4575, 0.6306], ["O", 0.3224, 0.1476, 0.6334], ["B", 0.0668, 0.5416, 0.8986], ["N", 0.6884, 0.3899, 0.9623], ["N", 0.6044, 0.16, 0.7885], ["O", 0.8478, 0.4816, 0.6757], ["O", 0.3128, 0.168, 0.9643], ["O", 0.2438, 0.7542, 0.8062], ["O", 0.8275, 0.6635, 0.9669], ["O", 0.4821, 0.5358, 0.7715], ["O", 0.8922, 0.0972, 0.7097], ["B", 0.6115, 0.8256, 0.9377], ["O", 0.0958, 0.1141, 0.6856], ["O", 0.8591, 0.0707, 0.7799], ["O", 0.9703, 0.1522, 0.8487], ["N", 0.7024, 0.3272, 0.635], ["O", 0.9859, 0.0096, 0.6313], ["O", 0.3756, 0.102, 0.8146], ["O", 0.5309, 0.0814, 0.8695], ["B", 0.4121, 0.5867, 0.9479], ["Dy", 0.1008, 0.3851, 0.8326], ["Dy", 0.2676, 0.9918, 0.7286], ["B", 0.4049, 0.7618, 0.7143], ["B", 0.7514, 0.5326, 0.9516], ["Dy", 0.99, 0.813, 0.9307], ["O", 0.6507, 0.8281, 0.8506], ["B", 0.3301, 0.6977, 0.8006], ["Dy", 0.7626, 0.3919, 0.8033], ["O", 0.9152, 0.9143, 0.8914], ["O", 0.5144, 0.4583, 0.6891], ["Dy", 0.724, 0.9809, 0.6679], ["O", 0.3188, 0.8117, 0.7034], ["O", 0.5797, 0.4078, 0.8266], ["O", 0.5548, 0.847, 0.7125], ["B", 0.2183, 0.3388, 0.9398], ["B", 0.8477, 0.4307, 0.6482], ["N", 0.0438, 0.4438, 0.8781], ["B", 0.6114, 0.2132, 0.7586], ["B", 0.1783, 0.1201, 0.9514], ["N", 0.2311, 0.2607, 0.838], ["N", 0.1722, 0.5071, 0.6723], ["Dy", 0.7801, 0.0131, 0.8801], ["N", 0.1414, 0.7844, 0.962]]}, "definitions": "The barrier for holes is the channel's valence edge less the insulator's, and that for electrons is the insulator's conduction edge less the channel's. By our own rule, the glass's valence edge passes over one filled level for every 20 anions, which in oxides usually puts it 0.2 to 0.7 eV under the highest, and with nitrogen can put it further. Its conduction edge passes over up to as many empty levels that are spread over fewer than ten atoms.", "run_times": ["r²SCAN and HSE06 on the channel's crystal in our DFT code (8 atoms): 8 s on 16 vCPUs (Intel Xeon).", "melt, quench and vibrations of the glass with PET-MAD, 6 runs (120 atoms): 1,393 to 1,706 s each on 4 vCPUs (Intel Xeon).", "r²SCAN relaxation of the glass in our DFT code, 6 runs (120 atoms): 277 to 941 s each on 16 vCPUs (Intel Xeon).", "levels of the glass in our DFT code, once with HSE06 and twice with dielectric-dependent PBE0, 6 runs (120 atoms): 308 to 363 s each on 16 vCPUs (Intel Xeon).", "melt and quench of the insulator on the channel with PET-MAD, 10 runs (294 atoms): 1,207 to 2,501 s each on 16 vCPUs (AMD EPYC).", "r²SCAN relaxation of the stack in our DFT code, 10 runs (390 atoms): 227 to 602 s each on 16 vCPUs (Intel Xeon)."]}